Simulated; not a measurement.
{"formula": "Ba4GeAs4", "space_group": "P4_2/nmc", "property": "band gap", "method": {"name": "HSE06, without phonons or spin–orbit coupling, but for the values that name the coupling", "program": "dft", "known_error": "In our tests on 27 semiconductors to which it gave under 1 eV, HSE06 missed the measured gap by 0.2 eV on average."}, "notes": ["HSE06's band edges were sought on its k-mesh, at points where the ground state's bands lie at or near their edges, and where its own levels pointed to a narrower gap. So a place that symmetry doesn't fix is usually taken from those bands, and is only rough.", "Coordinates of k are in the reciprocal axes of the conventional cell."], "caution": "The crystal's structure or ground state is in some doubt; see the notes after the results.", "values": {"band_gap_eV": 0.78, "gap_type": "indirect", "valence_top_at": "Γ", "conduction_bottom_at": "near k = (0, 0, 0.2)", "least_direct_gap_eV": 0.82, "least_direct_gap_at": "near k = (0, 0, 0.17)", "band_gap_with_spin_orbit_eV": 0.74}, "structure": {"origin_choice": 2, "cell": {"a": 9.39, "c": 6.825}, "sites": [["Ba", "8g", 0.25, 0.0174, 0.5637], ["Ge", "2a", 0.75, 0.25, 0.75], ["As", "8g", 0.25, 0.5277, 0.0512]], "relaxed_in": "r²SCAN+rVV10", "starting_structure": "a calculated one from the Alexandria database"}, "ground_state": {"method": "r²SCAN+rVV10", "program": "dft", "energy_above_hull_meV_per_atom": 29, "band_gap_eV": 0.42, "magnetic_order": "none"}, "notes_on_the_results": {"notes": ["At their nearest, the two edges' k-points lie 0.18 Å⁻¹ apart.", "The gap with spin–orbit coupling is HSE06's, less the 0.04 eV that the coupling takes from the gap in r²SCAN on this structure.", "The remaining notes are on the crystal's structure and ground state.", "The crystal lies 29 meV per atom above another structure of this formula, a measured one (COD 1536005) in space group P-43n."]}, "run_times": {"this_property": ["HSE06 single point with band energies (18 atoms, 36 k-points, bands at 5 k-points): 32 s on 32 vCPUs (AMD EPYC).", "r²SCAN single point, 2 runs (18 atoms): 12 s (16 k-points) and 23 s (72 k-points) on 4 vCPUs (AMD EPYC).", "r²SCAN single point with band energies (18 atoms, 54 k-points, bands at 44 k-points): 19 s on 16 vCPUs (AMD EPYC).", "r²SCAN single point with band energies (18 atoms, 54 k-points, bands at 10 k-points): 24 s on 4 vCPUs (AMD EPYC).", "r²SCAN+SOC single point with band energies (18 atoms, 24 k-points, with a search for the band edges over many further k-points): 24 s on 16 vCPUs (AMD EPYC).", "Together these used 32 vCPU-minutes.", "Of these, the runs added for a study of the band edges with spin–orbit coupling (methods run: r²SCAN, r²SCAN+SOC) used 15 vCPU-minutes.", "A calculation may also rest on runs that weren't added for it."]}}